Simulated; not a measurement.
{"material": "amorphous SiO₂/largely crystalline HfO₂ with an oxide layer of 75% Ga and 25% Ge", "family": "dipole layers between amorphous silica and largely crystalline hafnia", "design": {"dopant": "Ge", "codopant": "Ga", "share": 75}, "added_cations_1e14_per_cm2": {"Ga": 5.44, "Ge": 1.81}, "method": "Learned potentials made this structure. NEP89 quenched the two films, and PET-MAD relaxed them, and then, with every mass set to 25 u, melted the middle of the stack at 5000 K, held it at 3200 K for 4.5 ps, cooled it to 1400 K in 9 ps and then to 100 K, and relaxed it. r²SCAN at 500 eV (PAW, Γ point, dipole correction) then relaxed it for up to 12 steps, towards 0.12 eV/Å. Atoms tagged 0 stayed where the potentials put them, and those tagged 2 moved as one body. The undoped stacks' and crystalline oxides' values were calculated beforehand in the DFT code, with the same PAW files. A threshold shift is the vacuum step of a blank, which is the same stack with a layer of HfO₂, less this stack's.", "check_against_measurements": "This method missed its check: for six elements, differences between mean shifts were 0.32 V off, where 0.25 was allowed and predicting no change gives 0.44. That supports a large change's direction, and not its size. The other quantities are unchecked. No measured shift was compared for Ga. No measured shift was compared for Ge.", "limits": "There is no silicon channel, gate metal or fixed charge, and the layer was put at the interface by hand. The potentials have no explicit long-range electrostatics. PET-MAD's energies favour large dipoles more than r²SCAN's do, so it probably exaggerates differences between layers. The slab's free faces can set its gap. The melt's height is fixed by an assumed volume for each oxide, which the added thickness mostly repeats.", "note": "This is one small glass. Its step scatters from glass to glass by 0.6 to 1.2 V, depending on the layer, so only the mean of many is a prediction. A state's shares are as the DFT code divides it among the atoms, and another division would give other shares.", "zero_of_the_shifts": "The blank only adds HfO₂ to HfO₂, which should shift nothing, yet its vacuum step lies 0.26 ± 0.05 V from that of the stack with no layer, for an unknown cause. So the zero of these shifts is unsure by about that much, and those from the blank were mostly more negative than the measured ones.", "threshold_shift_of_all_cells_V": {"mean": 0.175, "standard_error": 0.072, "cells": 128, "mean_from_the_stack_with_no_layer": 0.44}, "r2SCAN": {"vacuum_step_hafnia_less_silica_eV": -1.752, "slab_gap_eV": 3.751, "highest_filled_state_shares": {"O": 0.93, "Si": 0.01, "Hf": 0.01, "Ga": 0.05, "Ge": 0.0}, "lowest_empty_state_shares": {"O": 0.55, "Si": 0.0, "Hf": 0.14, "Ga": 0.13, "Ge": 0.18}, "threshold_shift_V": 0.258, "largest_force_left_eV_per_angstrom": 0.055, "dopants": {"Ga": {"effective_coordination_number": 3.77, "oxygen_bond_angstrom": 1.85, "share_of_its_oxygens_on_Si": 0.06, "share_of_its_oxygens_on_Hf": 0.61}, "Ge": {"effective_coordination_number": 3.93, "oxygen_bond_angstrom": 1.763, "share_of_its_oxygens_on_Si": 0.12, "share_of_its_oxygens_on_Hf": 0.38}}, "Si_O_Si_bridges": 47, "oxygens_on_one_Si": 2, "O_O_bonds": 0}, "HSE06_on_that_structure": {"vacuum_step_hafnia_less_silica_eV": -1.844, "slab_gap_eV": 4.907}, "structure_from_the_learned_potentials": {"cell_angstrom": [10.5, 10.5, 29.0], "elements": "O Si Si O O Si Si O O Si O O Si O O O O O Si O O O O O O O O O Si O O Si O O O Si Si O O O Si O O O Si O O Si O O Si Si Si O Si O O O O Si O O Si Si Si O Si Si O O O O Hf Hf O Hf Hf O O O Hf Hf O O O O O O O O O O Hf O O O Hf Hf Hf O O O O O O Hf O Hf O O O O O O O O O Hf Hf Hf O O O Hf O O O Hf O O Hf Hf Hf O O Hf O O Hf O O Hf O Hf O Ga Ga O Ge O O O Ga O O Ga O O Ga Ge O O O Ga O", "tags": "100010111110100100110000101010101110111100001000010111000110101000100110121112112212122212122221121221112221121211222221211111121211212222111122111111111111111111111", "positions_angstrom": [[10.179, 0.104, 10.021], [2.773, 7.508, 6.195], [5.548, 6.995, 6.999], [3.584, 1.217, 7.94], [2.545, 1.664, 10.329], [3.217, 6.475, 8.705], [10.461, 5.098, 10.712], [2.487, 2.9, 12.67], [4.294, 10.242, 10.131], [4.5, 9.98, 11.742], [8.313, 2.525, 9.291], [2.497, 7.604, 7.794], [2.265, 1.478, 11.919], [8.548, 8.969, 6.037], [0.393, 4.509, 6.773], [10.173, 8.999, 12.145], [6.854, 7.806, 7.511], [10.115, 5.268, 9.136], [3.889, 1.2, 9.519], [4.399, 8.438, 12.179], [9.142, 8.653, 8.607], [6.147, 5.694, 6.237], [2.276, 0.732, 5.807], [8.913, 0.657, 7.574], [1.505, 4.673, 11.029], [10.33, 0.14, 5.43], [6.544, 3.98, 16.46], [8.212, 4.478, 7.481], [10.082, 0.023, 11.647], [4.796, 1.503, 5.657], [9.333, 4.038, 11.236], [2.027, 4.667, 6.727], [2.951, 6.672, 10.259], [8.642, 0.394, 12.26], [5.11, 2.207, 9.9], [0.05, 9.358, 9.027], [5.386, 3.799, 9.695], [3.328, 0.364, 12.482], [5.966, 0.046, 12.167], [1.904, 7.815, 12.474], [6.69, 4.342, 6.938], [7.545, 0.778, 5.313], [4.416, 7.71, 6.042], [2.776, 3.269, 6.317], [7.253, 0.74, 11.505], [5.593, 3.934, 8.08], [2.401, 5.958, 5.759], [9.656, 5.201, 7.589], [9.346, 6.672, 6.978], [7.265, 2.351, 11.69], [8.824, 0.057, 6.042], [2.999, 5.331, 11.201], [0.63, 7.871, 11.518], [0.908, 8.357, 9.974], [1.202, 10.078, 6.135], [2.55, 5.073, 8.215], [4.798, 6.534, 8.359], [10.275, 6.501, 11.481], [4.139, 4.454, 10.465], [6.364, 1.635, 6.07], [6.768, 4.397, 10.319], [6.475, 1.238, 7.653], [7.981, 3.366, 10.654], [3.366, 1.736, 6.424], [7.773, 1.135, 8.636], [0.888, 9.844, 7.725], [3.377, 7.502, 13.07], [8.456, 7.984, 7.303], [6.737, 3.186, 5.825], [3.5, 5.884, 12.654], [7.35, 0.257, 9.936], [1.851, 8.677, 5.541], [4.592, 3.318, 19.47], [4.582, 2.184, 23.261], [8.276, 7.178, 17.774], [8.065, 3.188, 19.616], [1.079, 8.476, 19.605], [2.831, 1.036, 23.685], [2.778, 9.815, 20.033], [1.129, 9.931, 18.201], [2.829, 10.102, 22.157], [6.334, 10.1, 22.156], [1.922, 4.344, 15.393], [4.581, 3.437, 21.679], [3.84, 7.667, 17.683], [6.334, 8.727, 23.626], [9.832, 8.726, 23.637], [8.092, 8.689, 21.674], [4.616, 10.219, 18.464], [2.829, 6.288, 23.686], [6.432, 9.752, 20.011], [4.582, 0.713, 21.87], [9.829, 4.846, 22.162], [8.081, 5.965, 21.866], [6.332, 1.035, 23.684], [2.834, 7.26, 19.905], [8.019, 8.448, 19.541], [4.581, 7.435, 23.258], [2.748, 6.012, 18.345], [1.073, 8.689, 21.674], [8.084, 3.439, 21.677], [8.13, 9.858, 18.03], [9.442, 3.392, 15.751], [8.341, 1.95, 17.891], [1.08, 0.716, 21.869], [2.828, 4.848, 22.164], [4.58, 5.962, 21.871], [1.078, 3.22, 19.568], [6.357, 4.503, 19.988], [6.333, 3.477, 23.632], [6.3, 2.045, 19.363], [8.084, 0.716, 21.866], [0.927, 9.197, 14.555], [1.545, 1.888, 15.096], [1.08, 3.438, 21.682], [2.827, 8.728, 23.626], [6.331, 6.287, 23.684], [8.084, 2.183, 23.259], [6.331, 4.849, 22.161], [6.456, 5.703, 17.911], [4.582, 8.687, 21.674], [6.702, 1.531, 16.082], [6.214, 7.282, 19.314], [6.424, 0.452, 17.949], [9.769, 7.297, 19.902], [9.884, 2.046, 19.791], [9.896, 4.601, 20.049], [8.083, 7.435, 23.257], [0.955, 4.562, 17.94], [9.827, 3.475, 23.636], [9.908, 0.548, 18.288], [2.839, 0.622, 18.319], [1.078, 7.436, 23.258], [2.751, 4.618, 19.95], [9.828, 6.283, 23.686], [9.832, 10.097, 22.159], [9.831, 1.032, 23.687], [1.079, 5.963, 21.87], [4.561, 8.51, 19.552], [4.527, 4.901, 18.109], [4.309, 2.181, 17.642], [9.844, 5.937, 18.46], [2.831, 3.478, 23.637], [1.08, 2.182, 23.264], [4.356, 2.887, 14.584], [4.153, 8.691, 16.127], [0.724, 3.244, 16.328], [9.805, 9.802, 19.981], [7.942, 2.872, 16.415], [8.252, 4.597, 18.133], [1.052, 1.98, 17.786], [8.315, 8.349, 14.882], [7.19, 8.069, 16.21], [6.099, 6.646, 16.279], [1.005, 7.096, 18.03], [1.47, 0.103, 15.505], [5.898, 9.38, 16.488], [3.073, 10.275, 16.353], [5.185, 2.726, 16.12], [2.663, 3.115, 14.393], [3.647, 7.801, 14.618], [10.082, 0.235, 16.218], [2.846, 2.104, 19.739], [9.742, 9.298, 15.063], [0.752, 0.98, 12.218]]}, "structure_after_r2SCAN": {"cell_angstrom": [10.5, 10.5, 29.0], "elements": "O Si Si O O Si Si O O Si O O Si O O O O O Si O O O O O O O O O Si O O Si O O O Si Si O O O Si O O O Si O O Si O O Si Si Si O Si O O O O Si O O Si Si Si O Si Si O O O O Hf Hf O Hf Hf O O O Hf Hf O O O O O O O O O O Hf O O O Hf Hf Hf O O O O O O Hf O Hf O O O O O O O O O Hf Hf Hf O O O Hf O O O Hf O O Hf Hf Hf O O Hf O O Hf O O Hf O Hf O Ga Ga O Ge O O O Ga O O Ga O O Ga Ge O O O Ga O", "tags": "100010111110100100110000101010101110111100001000010111000110101000100110121112112212122212122221121221112221121211222221211111121211212222111122111111111111111111111", "positions_angstrom": [[10.162, 0.077, 10.04], [2.773, 7.508, 6.195], [5.548, 6.995, 6.999], [3.584, 1.217, 7.94], [2.558, 1.596, 10.35], [3.217, 6.475, 8.705], [10.469, 5.046, 10.7], [2.477, 2.726, 12.762], [4.297, 10.174, 10.099], [4.507, 9.878, 11.706], [8.311, 2.515, 9.3], [2.497, 7.604, 7.794], [2.258, 1.351, 11.924], [8.548, 8.969, 6.037], [0.393, 4.509, 6.773], [10.198, 8.924, 12.166], [6.854, 7.806, 7.511], [10.115, 5.268, 9.136], [3.895, 1.149, 9.515], [4.465, 8.331, 12.145], [9.142, 8.653, 8.607], [6.147, 5.694, 6.237], [2.276, 0.732, 5.807], [8.913, 0.657, 7.574], [1.496, 4.549, 11.002], [10.33, 0.14, 5.43], [6.532, 3.304, 16.57], [8.212, 4.478, 7.481], [10.062, -0.055, 11.662], [4.796, 1.503, 5.657], [9.322, 4.02, 11.238], [2.027, 4.667, 6.727], [2.918, 6.607, 10.257], [8.611, 0.281, 12.259], [5.126, 2.148, 9.895], [0.05, 9.358, 9.027], [5.385, 3.743, 9.683], [3.3, 0.203, 12.454], [5.947, -0.003, 12.144], [1.98, 7.804, 12.418], [6.69, 4.342, 6.938], [7.545, 0.778, 5.313], [4.416, 7.71, 6.042], [2.776, 3.269, 6.317], [7.244, 0.684, 11.496], [5.593, 3.934, 8.08], [2.401, 5.958, 5.759], [9.656, 5.201, 7.589], [9.346, 6.672, 6.978], [7.295, 2.291, 11.71], [8.824, 0.057, 6.042], [2.974, 5.236, 11.154], [0.681, 7.834, 11.501], [0.918, 8.353, 9.964], [1.202, 10.078, 6.135], [2.55, 5.073, 8.215], [4.798, 6.534, 8.359], [10.352, 6.45, 11.48], [4.113, 4.375, 10.418], [6.364, 1.635, 6.07], [6.746, 4.341, 10.348], [6.475, 1.238, 7.653], [7.973, 3.331, 10.673], [3.366, 1.736, 6.424], [7.773, 1.135, 8.636], [0.888, 9.844, 7.725], [3.429, 7.376, 13.005], [8.456, 7.984, 7.303], [6.737, 3.186, 5.825], [3.487, 5.768, 12.599], [7.349, 0.237, 9.922], [1.851, 8.677, 5.541], [4.561, 2.673, 19.518], [4.566, 1.494, 23.31], [8.28, 6.55, 17.814], [8.03, 2.538, 19.663], [1.067, 7.818, 19.65], [2.815, 0.345, 23.734], [2.764, 9.143, 20.08], [1.112, 9.278, 18.249], [2.813, 9.411, 22.207], [6.318, 9.41, 22.205], [1.927, 3.822, 15.581], [4.565, 2.747, 21.728], [3.804, 7.073, 17.694], [6.318, 8.037, 23.675], [9.816, 8.036, 23.686], [8.076, 7.999, 21.723], [4.606, 9.595, 18.521], [2.813, 5.598, 23.735], [6.429, 9.089, 20.05], [4.566, 0.022, 21.919], [9.813, 4.156, 22.211], [8.065, 5.274, 21.915], [6.316, 0.345, 23.733], [2.843, 6.597, 19.934], [8.019, 7.79, 19.587], [4.565, 6.744, 23.307], [2.734, 5.37, 18.37], [1.057, 7.998, 21.723], [8.068, 2.749, 21.726], [8.15, 9.215, 18.085], [9.424, 2.755, 15.828], [8.306, 1.304, 17.94], [1.064, 0.025, 21.918], [2.812, 4.158, 22.213], [4.564, 5.272, 21.92], [1.058, 2.561, 19.628], [6.328, 3.834, 20.048], [6.317, 2.786, 23.681], [6.267, 1.395, 19.4], [8.068, 0.025, 21.915], [0.934, 8.612, 14.66], [1.568, 1.372, 15.118], [1.064, 2.747, 21.731], [2.811, 8.037, 23.675], [6.315, 5.596, 23.734], [8.068, 1.492, 23.308], [6.315, 4.158, 22.21], [6.433, 5.056, 17.938], [4.566, 7.997, 21.723], [6.67, 0.874, 16.116], [6.197, 6.632, 19.343], [6.436, -0.214, 18.006], [9.752, 6.629, 19.97], [9.864, 1.381, 19.832], [9.884, 3.934, 20.109], [8.067, 6.744, 23.306], [0.909, 3.906, 18.009], [9.811, 2.784, 23.685], [9.902, -0.091, 18.337], [2.822, -0.013, 18.388], [1.062, 6.745, 23.308], [2.726, 3.963, 19.983], [9.812, 5.593, 23.735], [9.816, 9.406, 22.208], [9.815, 0.341, 23.736], [1.063, 5.273, 21.919], [4.548, 7.862, 19.586], [4.513, 4.282, 18.161], [4.243, 1.584, 17.7], [9.824, 5.281, 18.527], [2.815, 2.787, 23.686], [1.064, 1.491, 23.313], [4.352, 2.398, 14.662], [4.15, 8.175, 16.196], [0.706, 2.636, 16.406], [9.796, 9.135, 20.031], [7.922, 2.196, 16.444], [8.225, 3.978, 18.226], [1.054, 1.337, 17.84], [8.348, 7.746, 14.943], [7.205, 7.413, 16.247], [6.115, 5.992, 16.3], [0.985, 6.445, 18.093], [1.477, -0.423, 15.526], [5.926, 8.738, 16.582], [3.068, 9.752, 16.406], [5.158, 2.078, 16.188], [2.666, 2.675, 14.494], [3.733, 7.548, 14.56], [10.074, -0.303, 16.247], [2.823, 1.445, 19.82], [9.74, 8.745, 15.122], [0.74, 0.885, 12.232]]}, "run_times": ["melt and quench of 2 cells with the learned potential PET-MAD, 64 runs (165 atoms): 2,608 to 5,691 s each on 4 vCPUs (AMD EPYC, Intel Xeon).", "r²SCAN relaxation, 128 runs (165 atoms): 103 to 816 s each on 16 vCPUs (AMD EPYC, Intel Xeon).", "HSE06 single point, 4 runs (165 atoms): 396 to 759 s each on 16 vCPUs (AMD EPYC)."]}